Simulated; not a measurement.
{"formula": "BaMn(SO4)2", "space_group": "R-3", "property": "magnetic ground state among collinear orders", "method": {"name": "r²SCAN+U (U = 1.7 eV on Mn)", "program": "dft", "known_error": "On oxides and halides with a U in our tests, it told rightly whether a magnet has a net moment or is an antiferromagnet in 158 of 184, missed measured ordered moments by 0.3 μB on average, and gave an order to 10 of 11 that really have none. Its competing phases and elements may have used one too. Put on one zero, their energies agreed within 0.13 meV per atom in nine of ten, but about one magnetic run in fifty ended in another state."}, "notes": ["The moments are spins alone, and a site's is that within a sphere whose radius is about 0.4 of its atom's shortest bond.", "In our tests on oxides of divalent Mn or Ni, the gap in r²SCAN with a U was mostly too narrow, by up to 1.8 eV."], "caution": "Some of these results are doubtful; see the notes after them.", "structure": {"cell": {"a": 4.956, "c": 22.233}, "sites": [["Ba", "3a", 0, 0, 0], ["Mn", "3b", 0, 0, 0.5], ["S", "6c", 0, 0, 0.246], ["O", "6c", 0, 0, 0.3129], ["O", "18f", 0.0087, 0.2884, 0.2255]], "relaxed_in": "r²SCAN+U (U = 1.7 eV on Mn)", "starting_structure": "a calculated one from the Alexandria database"}, "values": {"magnetic_order": "ferromagnetic", "kind_of_order_is_decided_in_this_method": false, "net_moment_μB_per_formula_unit": 5.0, "magnetisation_T": 0.37, "site_moments_μB": {"Mn": 4.33}}, "ground_state": {"method": "r²SCAN+U", "program": "dft", "energy_above_hull_meV_per_atom": 9}, "notes_on_the_results": {"notes": ["The lowest orders that were compared lie within 1 meV per magnetic atom of each other, so in this method the crystal would order only below about 10 K, if at all, unless other pairs of spins couple more strongly.", "The magnetic order is undecided, since the lowest states are too close to rank with confidence. One of them has opposed spins and no net moment, and the values are for another.", "This is the lowest state found from four collinear starts. With the full k-points, and relaxed only where that promised a gain, the best other state, in which the share of Mn–Mn pairs that are opposed is 2/3 at 4.96 Å and 1/3 at 7.94 Å, lies within 0.1 meV per Mn of it. The gap depends on the order: in r²SCAN+U and on the same k-points, another state, with opposed spins and no net moment, has a gap that is 0.26 eV wider."]}}